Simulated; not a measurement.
{"formula": "SrCaCdBi2", "space_group": "Cmc2_1", "property": "refractive index and optical absorption", "method": {"name": "r²SCAN+rVV10 by independent particles, moved to HSE06's gap, without excitons, local fields, phonons or spin–orbit coupling", "program": "dft", "known_error": "In our test on PbTe, whose gap spin–orbit coupling nearly closes, this method falsely made it a solar cell of 28% efficiency."}, "notes": ["If p, d or f levels of Bi form a band edge, spin–orbit coupling mixes them, which can shrink the spread between polarisations.", "The remaining notes are on the crystal's structure and ground state.", "Without spin–orbit coupling, the gap in r²SCAN+rVV10 of a compound of Pb, Bi or Po can be far wider than the real one, as it is in PbTe and Bi₂Te₃.", "With spin–orbit coupling a gap in r²SCAN+rVV10 is usually too narrow, so it needn't be nearer the real one than the gap without."], "caution": "Some of these results are doubtful; see the notes after them.", "values": {"refractive_index_at_long_wavelengths": 3.67, "electronic_permittivity": 13.5, "refractive_index_at_589_nm": 4.61, "refractive_index_at_589_nm_by_polarisation": {"along a": 4.63, "along b": 4.65, "along c": 4.57}, "birefringence_at_long_wavelengths": 0.544, "birefringence_at_589_nm": 0.083, "abbe_number": null, "onset_of_direct_absorption_at_1_per_μm_eV": 0.66, "onset_above_band_gap_eV": 0.26, "onset_of_direct_absorption_at_10_per_μm_eV": 1.69, "direct_absorption_at_589_nm_per_μm": 21, "efficiency_of_an_ideal_solar_cell_0.5_μm_thick_by_direct_absorption_percent": 8.8}, "structure": {"cell": {"a": 4.774, "b": 17.41, "c": 8.046}, "sites": [["Sr", "4a", 0, 0.0296, 0], ["Ca", "4a", 0, 0.2034, 0.353], ["Cd", "4a", 0, 0.4067, 0.1635], ["Bi", "4a", 0, 0.1819, 0.751], ["Bi", "4a", 0, 0.4262, 0.7863]], "relaxed_in": "r²SCAN+rVV10", "starting_structure": "a calculated one from the Open Quantum Materials Database"}, "ground_state": {"method": "r²SCAN+rVV10", "program": "dft", "energy_above_hull_meV_per_atom": 24, "magnetic_order": "none"}, "notes_on_the_results": {"notes": ["Spin–orbit coupling takes much of HSE06's gap, so this spectrum, which lacks it, may be far from the real one.", "Every transition is moved up by 0.06 eV, which makes the least direct gap 0.40 eV, as in HSE06. That is also its band gap.", "The transition across r²SCAN+rVV10's least direct gap, at Γ, is allowed: its Kane energy 2|p|²/m is 3.70 eV, as a mean over polarisations (0.00 along a, 11 along b and 0.00 along c).", "Some polarisation reaches 1 per μm at 0.44 eV, and at 0.89 eV all of them do, a spread of 0.46 eV. By axis, it is first reached at 0.89 eV along a, 0.44 eV along b and 0.81 eV along c.", "Up to 7 eV, the mean ε₂, smoothed by 0.1 eV, has a peak of 20 at 3.0 eV.", "Light of 589 nm lies above the direct gap, so the index there is the real part of a complex one, which we haven't tested and which can change fast with the wavelength. The mean index rises by 0.0733 from 656 to 486 nm, for an Abbe number of 49.3, which doesn't count, since the crystal absorbs at or near those wavelengths.", "Sunlight (AM1.5G) offers 66.9 mA/cm² above the band gap of 0.40 eV, of which a film 500 nm thick on a mirror, with no reflection at its front, absorbs 61.4. With only the radiative loss of a perfect absorber with that gap, a film's efficiency would be 8.8%.", "Spin–orbit coupling, which is left out, leaves little or no band gap, and may move the onsets too. A solar cell's efficiency could be far from this one.", "The onsets share the error of HSE06's gap. In our tests on 27 semiconductors to which it gave under 1 eV, HSE06 missed the measured gap by 0.2 eV on average."]}, "run_times": {"this_property": ["HSE06 single point with band energies (10 atoms, 48 k-points, bands at 2 k-points): 53 s on 16 vCPUs (Intel Xeon).", "r²SCAN+rVV10 single point with independent-particle optics (10 atoms, 144 k-points, 148 bands, k·p interpolation between the k-points): 96 s on 4 vCPUs (Intel Xeon).", "r²SCAN+rVV10 single point with independent-particle optics (10 atoms, 144 k-points, 1 k-point for the optics, 34 empty bands): 56 s on 4 vCPUs (Intel Xeon).", "Together these used 24 vCPU-minutes."]}}